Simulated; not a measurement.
{"formula": "FeGeSi30", "space_group": "P1", "property": "Bader charges", "method": {"name": "r²SCAN, with Bader's analysis of the density", "program": "our DFT code", "known_error": "In our tests on over 100 crystals, our DFT code's and VASP's mean charges of an element differed by 0.01 e in the median, and by about 0.3 e at most, in perchlorates, where our DFT code's match a calculation with all the electrons."}, "notes": ["Sites are numbered by element in the order of the structure's list, and are given only where an element's atoms differ by 0.05 e or more.", "A Bader charge is not an oxidation state: in a salt it's usually smaller, and in an alloy it also counts how the atoms share the space.", "Our own script averages the atoms' charges, and gives any maximum of the density on a bond between two like atoms of a non-metal or metalloid to those atoms.", "The remaining notes are on the crystal's structure and ground state.", "r²SCAN puts the magnetic metals Cr, Fe and Co too low in energy beside many of their compounds, so one that has been made can seem unstable, most of all where that element is among its competing phases.", "In an intermetallic compound, boride, carbide or silicide of a transition metal, the gap in r²SCAN can be too wide as well as too narrow."], "values": {"mean_charges_e": {"Fe": -0.35, "Ge": -0.4, "Si": 0.02}, "charges_of_unlike_sites_e": {"Si1": -0.02, "Si2": 0.09, "Si3": 0.16, "Si4": -0.02, "Si5": 0.0, "Si6": -0.02, "Si7": -0.02, "Si8": -0.02, "Si9": 0.0, "Si10": 0.0, "Si11": 0.08, "Si12": 0.0, "Si13": -0.03, "Si14": 0.0, "Si15": 0.0, "Si16": 0.01, "Si17": -0.03, "Si18": 0.0, "Si19": 0.0, "Si20": 0.09, "Si21": -0.02, "Si22": -0.02, "Si23": 0.0, "Si24": -0.02, "Si25": 0.23, "Si26": 0.0, "Si27": -0.02, "Si28": 0.16, "Si29": 0.16, "Si30": 0.0}, "mean_basin_volumes_Å3": {"Fe": 17.6, "Ge": 23.1, "Si": 20.0}}, "structure": {"cell": {"a": 8.589, "b": 9.408, "c": 9.41, "alpha": 70.52, "beta": 68.58, "gamma": 68.6}, "sites": [["Fe", "1a", -0.0001, -0.0002, 0], ["Ge", "1a", 0.7508, 0.6888, 0.1863], ["Si", "1a", 0.0006, 0.2464, 0.2497], ["Si", "1a", 0.0024, 0.4961, 0.2509], ["Si", "1a", 0.2392, 0.8195, 0.0596], ["Si", "1a", 0.248, 0.0615, 0.5653], ["Si", "1a", 0.2476, 0.5604, 0.8144], ["Si", "1a", 0.2472, 0.8133, 0.3109], ["Si", "1a", 0.2478, 0.5639, 0.0627], ["Si", "1a", 0.249, 0.3091, 0.8139], ["Si", "1a", 0.2503, 0.0606, 0.314], ["Si", "1a", 0.2498, 0.3112, 0.5634], ["Si", "1a", 0.4957, 0.6248, 0.3765], ["Si", "1a", 0.4974, 0.6243, 0.6259], ["Si", "1a", 0.4969, 0.875, 0.8743], ["Si", "1a", 0.499, 0.3759, 0.1251], ["Si", "1a", 0.4992, 0.8746, 0.6237], ["Si", "1a", 0.4996, 0.1235, 0.876], ["Si", "1a", 0.5007, 0.1254, 0.1249], ["Si", "1a", 0.5001, 0.3739, 0.3757], ["Si", "1a", 0.7487, 0.4367, 0.6874], ["Si", "1a", 0.7483, 0.6857, 0.935], ["Si", "1a", 0.7502, 0.1857, 0.6905], ["Si", "1a", 0.7507, 0.9377, 0.4362], ["Si", "1a", 0.7506, 0.1861, 0.4395], ["Si", "1a", 0.7502, 0.434, 0.9374], ["Si", "1a", 0.7597, 0.9439, 0.1798], ["Si", "1a", 0.9992, 0.75, 0.5002], ["Si", "1a", 0.9987, 0.75, 0.7514], ["Si", "1a", 0.9993, 0.9986, 0.761], ["Si", "1a", 0.9995, 0.2391, 0.0003], ["Si", "1a", 0.9998, 0.4987, 0.5011]], "relaxed_in": "r²SCAN", "starting_structure": "a calculated one from the Open Quantum Materials Database"}, "ground_state": {"method": "r²SCAN", "program": "our DFT code", "energy_above_hull_meV_per_atom": 107, "magnetic_order": "none"}, "run_times": {"this_property": ["Our DFT code, r²SCAN single point with Bader charges (32 atoms, 80 k-points): 43 s on 16 vCPUs (AMD EPYC)."]}}